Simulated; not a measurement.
{"series": "Capture at the (-2/-3) level of Sr_Hf in Hf₀.₅Zr₀.₅O₂ in hafnia's polar orthorhombic form, with Hf and Zr in alternate (001) planes, alone and with a neighbouring defect", "what_changes": "the neighbour", "about": "These values are gathered from the members' own records, and the series may have further members that aren't given here. A pair of members is compared in the methods that have both. The methods disagree on it if two put it in opposite orders, each by more than any stated margin, and it's otherwise too close to tell if one is within that margin. Signs are counted likewise. A percentage is null where the mean size is within the margin. Agreement between methods doesn't show that they're right.", "quantities": [{"quantity": "the level above the valence band, in eV", "methods_and_checks": ["DFT, in supercells of 120 to 224 sites, with the screened hybrid HSE06, r²SCAN with 1/ε∞ of exact exchange (DD-r²SCAN), the middle-range hybrid HISS and plain r²SCAN. Each has its own band edges and its own curves, along the line between the two charges' minima. A small v is a vacancy. HSE06's levels passed their lab check, missing 55 measured ones, mostly in Si, Ge and GaN, by 0.13 eV on average (10% of the gap), while HISS's and r²SCAN's failed it. HSE06's differences within a host missed by 0.14 eV, nearly their own mean size, its only three in oxides were about 0.4 eV too shallow, and no gate oxide or silicon nitride was checked."], "members": [{"member": "Sr_Hf–v_O", "note": "It lies on site 2 of O's 4 kinds (2 Hf and 1 Zr at a mean 2.11 Å in the crystal). -3 is never the stable charge. Its own record has further notes. It's outside the gap in r²SCAN.", "HSE06": 5.45, "DD-r²SCAN": 5.85, "HISS": 6.21, "r²SCAN": 4.59}, {"member": "Sr_Hf–H_i", "note": "-2 is never the stable charge. Its own record has further notes.", "HSE06": 2.49, "DD-r²SCAN": 2.81, "HISS": 3.05, "r²SCAN": 1.7}, {"member": "N_O–Sr_Hf", "note": "It lies on site 4 of O's 4 kinds (2 Hf and 2 Zr at a mean 2.19 Å in the crystal). -2 is never the stable charge. Its own record has further notes.", "HSE06": 2.54, "DD-r²SCAN": 3.01, "HISS": 3.27, "r²SCAN": 1.82}, {"member": "F_O–Sr_Hf", "note": "It lies on site 1 of O's 4 kinds (1 Hf and 2 Zr at a mean 2.11 Å in the crystal). -2 is never the stable charge. Its own record has further notes. It's outside the gap in r²SCAN.", "HSE06": 5.44, "DD-r²SCAN": 5.9, "HISS": 6.25, "r²SCAN": 4.61}, {"member": "Mg_Hf–Sr_Hf", "note": "-3 is never the stable charge. Its own record has further notes.", "HSE06": 2.27, "DD-r²SCAN": 2.43, "HISS": 2.86, "r²SCAN": 1.24}, {"member": "Al_Hf–Sr_Hf", "note": "-2 is never the stable charge.", "HSE06": 1.56, "DD-r²SCAN": 1.93, "HISS": 2.04, "r²SCAN": 0.89}, {"member": "Al_Zr–Sr_Hf", "note": "-2 is never the stable charge. Its own record has further notes.", "HSE06": 1.53, "DD-r²SCAN": 1.9, "HISS": 1.99, "r²SCAN": 0.88}, {"member": "Sc_Hf–Sr_Hf", "note": "-2 is never the stable charge. Its own record has further notes.", "HSE06": 1.41, "DD-r²SCAN": 1.79, "HISS": 1.9, "r²SCAN": 0.74}, {"member": "Sr_Hf–Ti_Hf", "note": "Its own record has further notes.", "HSE06": 4.21, "DD-r²SCAN": 4.49, "HISS": 4.43, "r²SCAN": 3.75}, {"member": "Ga_Hf–Sr_Hf", "note": "-2 is never the stable charge.", "HSE06": 1.51, "DD-r²SCAN": 1.89, "HISS": 1.99}, {"member": "Sr_Hf–Sr_Hf", "note": "-3 is never the stable charge. Its own record has further notes.", "HSE06": 1.85, "DD-r²SCAN": 1.99, "HISS": 2.36}, {"member": "Sr_Hf–Y_Hf", "note": "-2 is never the stable charge. Its own record has further notes.", "DD-r²SCAN": 1.7, "HISS": 1.81, "r²SCAN": 0.65}, {"member": "Sr_Hf–Y_Zr", "note": "-2 is never the stable charge. Its own record has further notes.", "DD-r²SCAN": 1.51, "HISS": 1.6, "r²SCAN": 0.45}, {"member": "La_Hf–Sr_Hf", "note": "-2 is never the stable charge. Its own record has further notes.", "DD-r²SCAN": 1.51, "HISS": 1.6, "r²SCAN": 0.5}, {"member": "La_Zr–Sr_Hf", "note": "-2 is never the stable charge. Its own record has further notes.", "DD-r²SCAN": 1.46, "HISS": 1.55, "r²SCAN": 0.44}, {"member": "Sr_Hf–Ta_Hf", "note": "Its own record has further notes.", "HSE06": 5.29, "DD-r²SCAN": 5.75, "HISS": 6.15, "r²SCAN": 4.42}, {"member": "Sr_Hf–W_Hf", "note": "Its own record has further notes.", "HSE06": 4.89, "DD-r²SCAN": 5.24, "HISS": 5.54, "r²SCAN": 4.15}]}, {"quantity": "the mean of the two charges' relaxation energies, in eV", "methods_and_checks": ["DFT, in supercells of 120 to 224 sites, with the screened hybrid HSE06, r²SCAN with 1/ε∞ of exact exchange (DD-r²SCAN), the middle-range hybrid HISS and plain r²SCAN. Each has its own band edges and its own curves, along the line between the two charges' minima. A small v is a vacancy. These missed their lab check: 20 in HSE06, mostly in GaN, were too large by 0.17 eV on average (53% of their mean), as an offset and not a factor, though changes within a host were good to 28%."], "members": [{"member": "Sr_Hf–v_O", "note": "It lies on site 2 of O's 4 kinds (2 Hf and 1 Zr at a mean 2.11 Å in the crystal). -3 is never the stable charge. Its own record has further notes. HSE06's and r²SCAN's rest on an extended curve.", "HSE06": 0.75, "HISS": 0.83}, {"member": "Sr_Hf–H_i", "note": "-2 is never the stable charge. Its own record has further notes.", "HSE06": 2.75, "DD-r²SCAN": 2.88, "HISS": 3.1}, {"member": "N_O–Sr_Hf", "note": "It lies on site 4 of O's 4 kinds (2 Hf and 2 Zr at a mean 2.19 Å in the crystal). -2 is never the stable charge. Its own record has further notes.", "HSE06": 1.12, "DD-r²SCAN": 1.16, "HISS": 1.23}, {"member": "F_O–Sr_Hf", "note": "It lies on site 1 of O's 4 kinds (1 Hf and 2 Zr at a mean 2.11 Å in the crystal). -2 is never the stable charge. Its own record has further notes. r²SCAN's rests on an extended curve.", "HSE06": 0.89, "DD-r²SCAN": 0.94, "r²SCAN": 0.75}, {"member": "Mg_Hf–Sr_Hf", "note": "-3 is never the stable charge. Its own record has further notes. HSE06's, DD-r²SCAN's, HISS's and r²SCAN's rest on an extended curve.", "HSE06": 3.33, "DD-r²SCAN": 3.41, "HISS": 3.93, "r²SCAN": 2.64}, {"member": "Al_Hf–Sr_Hf", "note": "-2 is never the stable charge. r²SCAN's rests on an extended curve.", "HSE06": 1.53, "DD-r²SCAN": 1.59, "HISS": 1.75, "r²SCAN": 1.23}, {"member": "Al_Zr–Sr_Hf", "note": "-2 is never the stable charge. Its own record has further notes. HISS's and r²SCAN's rest on an extended curve.", "HSE06": 1.55, "DD-r²SCAN": 1.62, "HISS": 1.9}, {"member": "Sc_Hf–Sr_Hf", "note": "-2 is never the stable charge. Its own record has further notes. r²SCAN's rests on an extended curve.", "HSE06": 1.49, "DD-r²SCAN": 1.55, "HISS": 1.67}, {"member": "Sr_Hf–Ti_Hf", "note": "Its own record has further notes.", "HSE06": 1.11}, {"member": "Ga_Hf–Sr_Hf", "note": "-2 is never the stable charge. r²SCAN's rests on an extended curve.", "HSE06": 1.52, "DD-r²SCAN": 1.58, "HISS": 1.73, "r²SCAN": 1.23}, {"member": "Sr_Hf–Sr_Hf", "note": "-3 is never the stable charge. Its own record has further notes. HSE06's, DD-r²SCAN's, HISS's and r²SCAN's rest on an extended curve.", "HSE06": 3.28, "DD-r²SCAN": 3.36, "HISS": 3.89, "r²SCAN": 2.51}, {"member": "Sr_Hf–Y_Hf", "note": "-2 is never the stable charge. Its own record has further notes. HSE06's and r²SCAN's rest on an extended curve.", "HSE06": 1.47, "DD-r²SCAN": 1.48, "HISS": 1.6, "r²SCAN": 1.21}, {"member": "Sr_Hf–Y_Zr", "note": "-2 is never the stable charge. Its own record has further notes. HSE06's, DD-r²SCAN's and r²SCAN's rest on an extended curve.", "HSE06": 1.45, "DD-r²SCAN": 1.52, "HISS": 1.61}, {"member": "La_Hf–Sr_Hf", "note": "-2 is never the stable charge. Its own record has further notes. r²SCAN's rests on an extended curve.", "HSE06": 1.39, "DD-r²SCAN": 1.47, "HISS": 1.64}, {"member": "La_Zr–Sr_Hf", "note": "-2 is never the stable charge. Its own record has further notes. HSE06's, DD-r²SCAN's and r²SCAN's rest on an extended curve.", "HSE06": 1.44, "DD-r²SCAN": 1.51, "HISS": 1.6}, {"member": "Sr_Hf–Ta_Hf", "note": "Its own record has further notes. In r²SCAN the relaxation energy of Sr_Hf–Ta_Hf(-3) is from a calculated point that the curves leave out, where the carrier has partly spread.", "HSE06": 1.21, "HISS": 1.4, "r²SCAN": 0.95}, {"member": "Sr_Hf–W_Hf", "note": "Its own record has further notes. HSE06's, DD-r²SCAN's and r²SCAN's rest on an extended curve.", "HSE06": 1.26, "HISS": 1.38, "r²SCAN": 1.12}]}, {"quantity": "the classical barrier to capturing an electron, in eV, where the level is in the gap and the curves give one under 2.5", "methods_and_checks": ["DFT, in supercells of 120 to 224 sites, with the screened hybrid HSE06, r²SCAN with 1/ε∞ of exact exchange (DD-r²SCAN), the middle-range hybrid HISS and plain r²SCAN. Each has its own band edges and its own curves, along the line between the two charges' minima. A small v is a vacancy. These missed their lab check: half of 16 in HSE06 were 0.12 to 2.3 eV where the measured activation energy is under 0.09, so a high one doesn't show that the real capture is slow."], "members": [{"member": "Sr_Hf–v_O", "note": "It lies on site 2 of O's 4 kinds (2 Hf and 1 Zr at a mean 2.11 Å in the crystal). -3 is never the stable charge. Its own record has further notes.", "DD-r²SCAN": 0.02, "HISS": 0.09}, {"member": "Sr_Hf–H_i", "note": "-2 is never the stable charge. Its own record has further notes."}, {"member": "N_O–Sr_Hf", "note": "It lies on site 4 of O's 4 kinds (2 Hf and 2 Zr at a mean 2.19 Å in the crystal). -2 is never the stable charge. Its own record has further notes."}, {"member": "F_O–Sr_Hf", "note": "It lies on site 1 of O's 4 kinds (1 Hf and 2 Zr at a mean 2.11 Å in the crystal). -2 is never the stable charge. Its own record has further notes.", "DD-r²SCAN": 0.07}, {"member": "Mg_Hf–Sr_Hf", "note": "-3 is never the stable charge. Its own record has further notes. HSE06's, DD-r²SCAN's, HISS's and r²SCAN's rest on an extended curve.", "HSE06": 0.04, "DD-r²SCAN": 0.0, "HISS": 0.05, "r²SCAN": 0.01}, {"member": "Al_Hf–Sr_Hf", "note": "-2 is never the stable charge."}, {"member": "Al_Zr–Sr_Hf", "note": "-2 is never the stable charge. Its own record has further notes."}, {"member": "Sc_Hf–Sr_Hf", "note": "-2 is never the stable charge. Its own record has further notes."}, {"member": "Sr_Hf–Ti_Hf", "note": "Its own record has further notes.", "HSE06": 0.02, "r²SCAN": 0.01}, {"member": "Ga_Hf–Sr_Hf", "note": "-2 is never the stable charge."}, {"member": "Sr_Hf–Sr_Hf", "note": "-3 is never the stable charge. Its own record has further notes. HSE06's and HISS's rest on an extended curve.", "HSE06": 0.01, "HISS": 0.01}, {"member": "Sr_Hf–Y_Hf", "note": "-2 is never the stable charge. Its own record has further notes."}, {"member": "Sr_Hf–Y_Zr", "note": "-2 is never the stable charge. Its own record has further notes. r²SCAN's rests on an extended curve."}, {"member": "La_Hf–Sr_Hf", "note": "-2 is never the stable charge. Its own record has further notes."}, {"member": "La_Zr–Sr_Hf", "note": "-2 is never the stable charge. Its own record has further notes."}, {"member": "Sr_Hf–Ta_Hf", "note": "Its own record has further notes."}, {"member": "Sr_Hf–W_Hf", "note": "Its own record has further notes. HSE06's, DD-r²SCAN's and r²SCAN's rest on an extended curve.", "HSE06": 0.08, "DD-r²SCAN": 0.02, "HISS": 0.05}]}, {"quantity": "the classical barrier to capturing a hole, in eV, where the level is in the gap and the curves give one under 2.5", "methods_and_checks": ["DFT, in supercells of 120 to 224 sites, with the screened hybrid HSE06, r²SCAN with 1/ε∞ of exact exchange (DD-r²SCAN), the middle-range hybrid HISS and plain r²SCAN. Each has its own band edges and its own curves, along the line between the two charges' minima. A small v is a vacancy. These missed their lab check: half of 16 in HSE06 were 0.12 to 2.3 eV where the measured activation energy is under 0.09, so a high one doesn't show that the real capture is slow."], "members": [{"member": "Sr_Hf–v_O", "note": "It lies on site 2 of O's 4 kinds (2 Hf and 1 Zr at a mean 2.11 Å in the crystal). -3 is never the stable charge. Its own record has further notes. HSE06's is over 2.5."}, {"member": "Sr_Hf–H_i", "note": "-2 is never the stable charge. Its own record has further notes."}, {"member": "N_O–Sr_Hf", "note": "It lies on site 4 of O's 4 kinds (2 Hf and 2 Zr at a mean 2.19 Å in the crystal). -2 is never the stable charge. Its own record has further notes. HSE06's and HISS's rest on an extended curve."}, {"member": "F_O–Sr_Hf", "note": "It lies on site 1 of O's 4 kinds (1 Hf and 2 Zr at a mean 2.11 Å in the crystal). -2 is never the stable charge. Its own record has further notes. HSE06's is over 2.5."}, {"member": "Mg_Hf–Sr_Hf", "note": "-3 is never the stable charge. Its own record has further notes.", "HSE06": 0.04, "DD-r²SCAN": 0.02, "HISS": 0.04}, {"member": "Al_Hf–Sr_Hf", "note": "-2 is never the stable charge. HSE06's, DD-r²SCAN's, HISS's and r²SCAN's rest on an extended curve.", "HSE06": 0.03, "HISS": 0.06, "r²SCAN": 0.0}, {"member": "Al_Zr–Sr_Hf", "note": "-2 is never the stable charge. Its own record has further notes. HSE06's, DD-r²SCAN's, HISS's and r²SCAN's rest on an extended curve.", "HSE06": 0.0, "DD-r²SCAN": 0.02, "HISS": 0.0, "r²SCAN": 0.03}, {"member": "Sc_Hf–Sr_Hf", "note": "-2 is never the stable charge. Its own record has further notes. HSE06's, DD-r²SCAN's, HISS's and r²SCAN's rest on an extended curve.", "HSE06": 0.0, "DD-r²SCAN": 0.02, "HISS": 0.03, "r²SCAN": 0.01}, {"member": "Sr_Hf–Ti_Hf", "note": "Its own record has further notes. HSE06's is over 2.5."}, {"member": "Ga_Hf–Sr_Hf", "note": "-2 is never the stable charge. HSE06's, DD-r²SCAN's, HISS's and r²SCAN's rest on an extended curve.", "HSE06": 0.02, "DD-r²SCAN": 0.08, "HISS": 0.05, "r²SCAN": 0.0}, {"member": "Sr_Hf–Sr_Hf", "note": "-3 is never the stable charge. Its own record has further notes.", "DD-r²SCAN": 0.09}, {"member": "Sr_Hf–Y_Hf", "note": "-2 is never the stable charge. Its own record has further notes. HSE06's, DD-r²SCAN's, HISS's and r²SCAN's rest on an extended curve.", "HSE06": 0.0, "DD-r²SCAN": 0.02, "HISS": 0.03, "r²SCAN": 0.03}, {"member": "Sr_Hf–Y_Zr", "note": "-2 is never the stable charge. Its own record has further notes. HSE06's, DD-r²SCAN's, HISS's and r²SCAN's rest on an extended curve.", "HSE06": 0.0, "DD-r²SCAN": 0.01, "HISS": 0.0, "r²SCAN": 0.06}, {"member": "La_Hf–Sr_Hf", "note": "-2 is never the stable charge. Its own record has further notes. HSE06's, DD-r²SCAN's, HISS's and r²SCAN's rest on an extended curve.", "HSE06": 0.0, "DD-r²SCAN": 0.01, "HISS": 0.0, "r²SCAN": 0.06}, {"member": "La_Zr–Sr_Hf", "note": "-2 is never the stable charge. Its own record has further notes. HSE06's, DD-r²SCAN's, HISS's and r²SCAN's rest on an extended curve.", "HSE06": 0.01, "DD-r²SCAN": 0.0, "HISS": 0.0, "r²SCAN": 0.06}, {"member": "Sr_Hf–Ta_Hf", "note": "Its own record has further notes. HSE06's is over 2.5."}, {"member": "Sr_Hf–W_Hf", "note": "Its own record has further notes. HSE06's is over 2.5."}]}]}